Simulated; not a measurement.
{"material": "NiSi₂ on CdSe(10-10)", "family": "semiconductors under one contact", "design": {"semiconductor": "CdSe", "face": "(10-10)", "contact": "NiSi2"}, "name": "NiSi₂ on CdSe(10-10)", "semiconductor": "CdSe", "semiconductor_face": "(10-10)", "contact": "NiSi2", "contact_structure": "fluorite type", "contact_space_group": "Fm-3m", "spin": "none, so any magnetic order is left out", "terminating_element": null, "segregated_element": null, "method": "Periodic cells of alternating semiconductor and contact, each with two interfaces and its own orientation of the contact, which takes the strain. The learned potential PET-MAD chose each cell's endings and arrangement. Our DFT code then relaxed all but the semiconductor's middle in r²SCAN (PAW, 480 eV). A barrier joins r²SCAN's Fermi level to the bulk's HSE06 band edges through the electrostatic potential in that middle, with spin–orbit coupling in the valence edge. It and the interface energy are means of the cell's two interfaces. The interface energy is against the bulk semiconductor and the strained contact, whose strain energy is the learned potential's, at the chemical potentials given, which are in the middle of any range that is left free, and against the pure element for any added atoms. That with no reservoir has each cell at the potentials that favour it least, of those that the two crystals allow. A relaxation has settled once its forces are under 0.12 eV/Å and the next step promises under 0.03 eV, or once they are under 0.35 eV/Å and two steps have gained under 0.03 eV.", "check_against_measurements": {"summary": "The calculated electron barriers were compared with 84 published values, for cleanly laid metals and a few silicides on 16 semiconductors, and their difference between two semiconductors under one contact was 0.42 eV off (root mean square), or 0.38 eV without two partly finished cases. Diamond, SiC, GaN and ZnO were then set aside, as their barriers had been 0.6 to 1.2 eV off in separate checks of changing the contact, and on the other eleven it was 0.30 eV off, against 0.58 eV for predicting none, with barriers that were 0.16 eV too low on average, and nearly 0.4 eV on ZnS, ZnTe and CdTe. The difference between two contacts on one III–V crystal was worse than predicting none, and so was that between two nitrides or other such compounds on Si or Ge. On Ge, counting a later comparison, six of the seven contacts that were calculated under 0.35 eV measure 0.49 to 0.60. The ordered alloys, InAs, GaSb, AlSb, AlP, BP, BAs, BeTe, CdSe, the polar faces of CdS, compound contacts on any of these but Si and Ge, hole barriers, interface energies and the effect of changing the face are unchecked.", "properties": {"electron barrier": {"bar": "missed, with an error in a change of 0.42 eV, against a bar of 0.40 and 1.50 for predicting no change, once two partly finished cases are counted", "least_change_taken_as_resolved": "0.45 eV"}}, "failed": {"a barrier's change between two contacts on one III–V crystal": "an error in a change of 0.22 eV, against a bar of 0.40 and 0.17 for predicting no change", "a barrier's change between two nitrides or other such compounds on Si or Ge": "an error in a change of 0.36 eV, against a bar of 0.40 and 0.26 for predicting no change"}}, "notes": ["every interface is clean and at 0 K; the search lets the outer 3 to 4 Å of each crystal mix, which for a reactive metal can take up most or all of the contact, as that may be only 11 Å thick", "the search is short and can miss the lowest arrangement, and the barriers have no image lowering or band bending", "the k-mesh is shifted to leave out the zone's centre, so states at a band's very edge aren't sampled; a negative barrier means that the Fermi level lies in the band, and its size is rough", "VASP supplied the band edges' small steps from the k-mesh to the true extrema, and the spin–orbit shift"], "caution": "Some of these results are doubtful; see the notes after them.", "electron_barrier_eV": 0.15, "hole_barrier_eV": 1.27, "hse06_band_gap_eV": 1.41, "interface_energy_J_per_m2": 0.99, "interface_energy_with_no_reservoir_J_per_m2": 1.41, "values_are": "means over the cells", "cells_without_a_result": 0, "barrier_standard_error_eV": 0.13, "barrier_standard_error_is": "from these cells' scatter", "chemical_potentials_against_the_elements_eV": {"Cd": -0.76, "Se": -0.76, "Ni": -0.53, "Si": -0.26}, "cells": [{"contact_face": "(311)", "contact_strains_percent": [-1.2, -2.8], "area_angstrom2": 92.4, "formula": "Cd37Ni32Se40Si56", "electron_barrier_eV": 0.01, "hole_barrier_eV": 1.4, "interface_energy_J_per_m2": 1.11, "rough_electron_barriers_at_the_semiconductors_upper_and_lower_faces_from_the_field_in_its_middle_eV": [-0.18, 0.21], "depth_of_the_deepest_atom_whose_bonding_differs_from_the_bulks_angstrom": 3.4, "k_mesh": [4, 2, 1], "largest_force_eV_per_angstrom": 0.055, "relaxation_settled": true, "thickest_mixed_layer_angstrom": 0.0, "contact_atoms": 88, "contact_atoms_over_3.6_angstrom_from_the_semiconductors": 61, "structure_from_the_learned_potential": {"lattice_angstrom": [[4.346, 7.089, 0.0], [-8.692, 7.089, 0.0], [5.773, -1.175, 36.371]], "species": ["Ni", "Ni", "Ni", "Ni", "Si", "Si", "Si", "Si", "Si", "Si", "Si", "Si", "Ni", "Ni", "Ni", "Ni", "Si", "Si", "Si", "Si", "Si", "Si", "Si", "Si", "Ni", "Ni", "Ni", "Ni", "Cd", "Se", "Cd", "Se", "Se", "Se", "Cd", "Cd", "Se", "Se", "Cd", "Cd", "Se", "Cd", "Se", "Cd", "Se", "Cd", "Se", "Cd", "Se", "Cd", "Se", "Cd", "Se", "Cd", "Se", "Cd", "Se", "Cd", "Se", "Cd", "Se", "Cd", "Se", "Cd", "Se", "Cd", "Se", "Cd", "Se", "Cd", "Se", "Cd", "Se", "Cd", "Se", "Cd", "Se", "Cd", "Se", "Cd", "Se", "Cd", "Se", "Cd", "Se", "Cd", "Se", "Cd", "Se", "Se", "Cd", "Cd", "Se", "Se", "Cd", "Cd", "Se", "Se", "Cd", "Cd", "Se", "Cd", "Se", "Se", "Se", "Ni", "Ni", "Ni", "Ni", "Si", "Si", "Si", "Si", "Si", "Si", "Si", "Si", "Ni", "Ni", "Ni", "Ni", "Si", "Si", "Si", "Si", "Si", "Si", "Si", "Si", "Ni", "Ni", "Ni", "Ni", "Si", "Si", "Si", "Si", "Si", "Si", "Si", "Si", "Ni", "Ni", "Ni", "Ni", "Si", "Si", "Si", "Si", "Si", "Si", "Si", "Si", "Ni", "Ni", "Ni", "Ni", "Si", "Si", "Si", "Si", "Si", "Si", "Si", "Si"], "cartesian_positions_angstrom": [[-5.367, 7.154, -15.31], [-6.415, 10.717, -15.29], [1.173, 7.163, -15.309], [-4.246, 3.578, -15.286], [-3.211, 7.795, -14.954], [3.356, 7.801, -14.899], [-2.059, 4.235, -14.843], [-4.25, 11.368, -14.838], [2.296, 5.557, -14.001], [-4.275, 5.538, -13.99], [-5.338, 9.098, -13.954], [1.215, 9.097, -13.952], [-3.136, 9.715, -13.759], [-2.118, 6.217, -13.761], [-0.942, 2.618, -13.688], [-4.231, 13.348, -13.626], [0.0, 6.845, -13.324], [-6.428, 6.823, -13.211], [-0.982, 10.335, -13.204], [1.185, 3.337, -13.136], [-2.135, 8.112, -12.504], [-0.988, 4.591, -12.404], [-3.269, 11.608, -12.404], [-0.46, 0.917, -12.167], [1.137, 5.373, -12.11], [-5.392, 5.158, -12.081], [-6.434, 8.758, -12.049], [0.126, 8.712, -12.001], [-3.173, 4.089, -10.946], [1.854, 7.326, -10.933], [-5.575, 11.099, -10.865], [-5.084, 7.142, -10.84], [0.632, 1.697, -10.317], [-1.622, 8.341, -10.284], [-2.213, 10.959, -10.087], [-6.558, 7.2, -8.445], [-2.213, 4.311, -8.35], [2.25, 4.385, -8.286], [2.234, 7.046, -8.154], [-2.212, 6.892, -7.932], [-2.18, 11.701, -7.676], [0.107, 10.589, -6.856], [0.026, 7.919, -6.927], [-4.433, 10.579, -6.834], [-4.398, 7.945, -6.936], [0.019, 3.558, -6.962], [0.009, 0.901, -6.894], [0.0, 7.088, -4.391], [0.0, 4.424, -4.391], [-4.346, 7.088, -4.391], [-4.346, 4.424, -4.391], [-4.346, 14.177, -4.391], [-4.346, 11.513, -4.391], [-2.173, 3.544, -3.136], [2.173, 7.968, -3.136], [-2.173, 10.633, -3.136], [-2.173, 7.968, -3.136], [-6.519, 10.633, -3.136], [-6.519, 7.968, -3.136], [2.173, 7.088, -0.627], [2.173, 4.424, -0.627], [-2.173, 7.088, -0.627], [-2.173, 4.424, -0.627], [-6.519, 7.088, -0.627], [-2.173, 11.513, -0.627], [0.0, 3.544, 0.627], [0.0, 0.879, 0.627], [0.0, 10.633, 0.627], [0.0, 7.968, 0.627], [-4.346, 10.633, 0.627], [-4.346, 7.968, 0.627], [-4.346, 14.177, 3.136], [-4.346, 11.513, 3.136], [0.0, 7.088, 3.136], [0.0, 4.424, 3.136], [-4.346, 7.088, 3.136], [-4.346, 4.424, 3.136], [-6.519, 10.633, 4.391], [-6.519, 7.968, 4.391], [-2.173, 3.544, 4.391], [2.173, 7.968, 4.391], [-2.173, 10.633, 4.391], [-2.173, 7.968, 4.391], [-6.48, 6.998, 6.828], [-2.082, 11.452, 6.946], [2.076, 7.018, 6.838], [2.173, 4.37, 6.96], [-2.089, 7.092, 6.881], [-2.3, 4.436, 6.928], [-0.029, 0.875, 7.906], [-4.264, 10.548, 8.098], [-0.116, 3.525, 8.04], [-4.324, 7.909, 8.055], [0.034, 7.997, 8.263], [-4.371, 3.583, 8.48], [4.109, 6.945, 10.246], [-0.245, 4.431, 10.554], [-4.0, 11.552, 10.609], [-4.164, 7.043, 10.554], [-0.108, 7.089, 10.713], [-3.912, 4.529, 11.047], [2.253, 3.824, 11.056], [-6.559, 8.156, 11.164], [-2.413, 8.836, 11.403], [-1.67, 1.453, 11.896], [-2.866, 10.808, 12.751], [-0.62, 3.6, 12.85], [-8.374, 7.514, 12.93], [-1.45, 7.374, 12.959], [-4.993, 4.375, 13.153], [0.757, 7.884, 13.283], [-6.168, 7.941, 13.446], [1.557, 4.371, 13.47], [-2.91, 12.759, 13.933], [-0.632, 5.604, 14.047], [-1.783, 9.278, 14.074], [0.471, 2.214, 14.249], [-5.043, 6.277, 14.482], [0.36, 9.83, 14.516], [-6.06, 9.814, 14.702], [1.501, 6.256, 14.696], [-2.819, 6.929, 14.725], [-3.913, 10.489, 14.78], [-1.8, 3.406, 14.793], [3.662, 6.934, 14.86], [-3.932, 4.691, 15.698], [1.491, 8.252, 15.75], [-4.956, 8.188, 15.788], [2.627, 4.677, 15.822], [-3.874, 12.421, 16.121], [-2.823, 8.876, 16.148], [-1.759, 5.314, 16.143], [-0.684, 1.81, 16.178], [-6.064, 5.973, 16.511], [1.508, 2.422, 16.638], [0.398, 5.966, 16.609], [-0.651, 9.527, 16.543], [-8.263, 7.26, 17.355], [-0.676, 3.734, 17.403], [-1.753, 7.26, 17.348], [-2.829, 10.808, 17.362], [-5.004, 4.369, 17.804], [-6.088, 7.893, 17.826], [1.51, 4.356, 17.858], [0.413, 7.919, 17.828], [-3.904, 8.555, 18.184], [-4.981, 12.088, 18.171], [-1.753, 1.476, 18.196], [-2.828, 5.01, 18.179], [-6.082, 9.83, 19.075], [1.498, 6.306, 19.05], [0.423, 9.853, 19.049], [-4.998, 6.297, 19.048], [-2.82, 6.95, 19.399], [-3.905, 10.484, 19.428], [3.694, 6.94, 19.377], [-1.749, 3.412, 19.446], [-1.729, 11.134, 19.852], [-7.174, 7.58, 19.846], [0.436, 4.032, 19.889], [-0.66, 7.603, 19.876], [-3.925, 12.429, 20.648], [-0.648, 1.78, 20.653], [-1.766, 5.351, 20.704], [-2.812, 8.874, 20.707]]}, "structure_relaxed_in_r2scan": {"lattice_angstrom": [[4.346, 7.089, 0.0], [-8.692, 7.089, 0.0], [5.782, -1.172, 36.362]], "species": ["Ni", "Ni", "Ni", "Ni", "Si", "Si", "Si", "Si", "Si", "Si", "Si", "Si", "Ni", "Ni", "Ni", "Ni", "Si", "Si", "Si", "Si", "Si", "Si", "Si", "Si", "Ni", "Ni", "Ni", "Ni", "Cd", "Se", "Cd", "Se", "Se", "Se", "Cd", "Cd", "Se", "Se", "Cd", "Cd", "Se", "Cd", "Se", "Cd", "Se", "Cd", "Se", "Cd", "Se", "Cd", "Se", "Cd", "Se", "Cd", "Se", "Cd", "Se", "Cd", "Se", "Cd", "Se", "Cd", "Se", "Cd", "Se", "Cd", "Se", "Cd", "Se", "Cd", "Se", "Cd", "Se", "Cd", "Se", "Cd", "Se", "Cd", "Se", "Cd", "Se", "Cd", "Se", "Cd", "Se", "Cd", "Se", "Cd", "Se", "Se", "Cd", "Cd", "Se", "Se", "Cd", "Cd", "Se", "Se", "Cd", "Cd", "Se", "Cd", "Se", "Se", "Se", "Ni", "Ni", "Ni", "Ni", "Si", "Si", "Si", "Si", "Si", "Si", "Si", "Si", "Ni", "Ni", "Ni", "Ni", "Si", "Si", "Si", "Si", "Si", "Si", "Si", "Si", "Ni", "Ni", "Ni", "Ni", "Si", "Si", "Si", "Si", "Si", "Si", "Si", "Si", "Ni", "Ni", "Ni", "Ni", "Si", "Si", "Si", "Si", "Si", "Si", "Si", "Si", "Ni", "Ni", "Ni", "Ni", "Si", "Si", "Si", "Si", "Si", "Si", "Si", "Si"], "cartesian_positions_angstrom": [[-5.377, 7.152, -15.294], [-6.416, 10.712, -15.281], [1.168, 7.158, -15.282], [-4.251, 3.58, -15.283], [-3.205, 7.793, -14.948], [3.358, 7.794, -14.889], [-2.052, 4.24, -14.848], [-4.239, 11.364, -14.847], [2.281, 5.546, -14.011], [-4.279, 5.542, -14.024], [-5.343, 9.091, -13.957], [1.204, 9.097, -13.958], [-3.129, 9.717, -13.752], [-2.117, 6.206, -13.753], [-0.953, 2.623, -13.699], [-4.238, 13.318, -13.625], [-0.007, 6.848, -13.285], [-6.44, 6.834, -13.204], [-0.981, 10.35, -13.208], [1.184, 3.316, -13.138], [-2.137, 8.11, -12.486], [-0.968, 4.573, -12.392], [-3.241, 11.601, -12.429], [-0.403, 0.937, -12.208], [1.149, 5.358, -12.101], [-5.37, 5.187, -12.076], [-6.428, 8.746, -12.024], [0.133, 8.738, -11.991], [-3.16, 4.093, -10.947], [1.854, 7.354, -10.947], [-5.586, 11.104, -10.894], [-5.055, 7.148, -10.817], [0.613, 1.706, -10.292], [-1.62, 8.372, -10.257], [-2.227, 10.987, -10.093], [-6.575, 7.222, -8.476], [-2.221, 4.326, -8.329], [2.246, 4.383, -8.273], [2.227, 7.048, -8.193], [-2.226, 6.92, -7.965], [-2.179, 11.725, -7.66], [0.092, 10.578, -6.872], [0.025, 7.912, -6.914], [-4.422, 10.582, -6.853], [-4.412, 7.947, -6.926], [0.012, 3.553, -6.984], [-0.007, 0.896, -6.879], [0.0, 7.088, -4.391], [0.0, 4.424, -4.391], [-4.346, 7.088, -4.391], [-4.346, 4.424, -4.391], [-4.346, 14.177, -4.391], [-4.346, 11.513, -4.391], [-2.173, 3.544, -3.136], [2.173, 7.968, -3.136], [-2.173, 10.633, -3.136], [-2.173, 7.968, -3.136], [-6.519, 10.633, -3.136], [-6.519, 7.968, -3.136], [2.173, 7.088, -0.627], [2.173, 4.424, -0.627], [-2.173, 7.088, -0.627], [-2.173, 4.424, -0.627], [-6.519, 7.088, -0.627], [-2.173, 11.513, -0.627], [0.0, 3.544, 0.627], [0.0, 0.879, 0.627], [0.0, 10.633, 0.627], [0.0, 7.968, 0.627], [-4.346, 10.633, 0.627], [-4.346, 7.968, 0.627], [-4.346, 14.177, 3.136], [-4.346, 11.513, 3.136], [0.0, 7.088, 3.136], [0.0, 4.424, 3.136], [-4.346, 7.088, 3.136], [-4.346, 4.424, 3.136], [-6.519, 10.633, 4.391], [-6.519, 7.968, 4.391], [-2.173, 3.544, 4.391], [2.173, 7.968, 4.391], [-2.173, 10.633, 4.391], [-2.173, 7.968, 4.391], [-6.469, 7.001, 6.848], [-2.089, 11.453, 6.932], [2.084, 7.021, 6.853], [2.186, 4.372, 6.941], [-2.092, 7.087, 6.895], [-2.307, 4.435, 6.907], [-0.023, 0.89, 7.885], [-4.262, 10.553, 8.138], [-0.107, 3.536, 8.03], [-4.314, 7.908, 8.072], [0.035, 8.017, 8.234], [-4.38, 3.601, 8.485], [4.112, 6.984, 10.258], [-0.303, 4.495, 10.488], [-4.019, 11.584, 10.606], [-4.19, 6.998, 10.6], [-0.115, 7.131, 10.714], [-3.916, 4.471, 11.031], [2.203, 3.86, 11.048], [-6.545, 8.178, 11.156], [-2.441, 8.824, 11.407], [-1.628, 1.475, 11.936], [-2.886, 10.777, 12.749], [-0.647, 3.619, 12.835], [-8.348, 7.451, 12.942], [-1.483, 7.348, 12.952], [-5.021, 4.361, 13.169], [0.729, 7.893, 13.294], [-6.156, 7.93, 13.453], [1.564, 4.367, 13.46], [-2.9, 12.734, 13.947], [-0.629, 5.598, 14.063], [-1.779, 9.27, 14.059], [0.462, 2.202, 14.219], [-5.033, 6.276, 14.487], [0.363, 9.835, 14.521], [-6.078, 9.815, 14.715], [1.505, 6.259, 14.686], [-2.812, 6.926, 14.761], [-3.925, 10.483, 14.805], [-1.798, 3.42, 14.804], [3.676, 6.917, 14.874], [-3.933, 4.688, 15.71], [1.482, 8.244, 15.755], [-4.956, 8.189, 15.792], [2.632, 4.681, 15.827], [-3.86, 12.417, 16.13], [-2.815, 8.883, 16.129], [-1.757, 5.314, 16.147], [-0.691, 1.813, 16.161], [-6.054, 5.967, 16.514], [1.499, 2.418, 16.638], [0.404, 5.966, 16.609], [-0.645, 9.526, 16.548], [-8.261, 7.261, 17.347], [-0.677, 3.736, 17.398], [-1.746, 7.261, 17.344], [-2.819, 10.807, 17.364], [-4.999, 4.369, 17.82], [-6.084, 7.887, 17.826], [1.507, 4.357, 17.868], [0.419, 7.921, 17.836], [-3.902, 8.551, 18.17], [-4.974, 12.086, 18.16], [-1.749, 1.475, 18.18], [-2.819, 5.004, 18.166], [-6.079, 9.828, 19.077], [1.5, 6.311, 19.057], [0.427, 9.852, 19.063], [-5.001, 6.295, 19.06], [-2.821, 6.947, 19.387], [-3.898, 10.481, 19.411], [3.7, 6.942, 19.362], [-1.741, 3.406, 19.432], [-1.726, 11.137, 19.858], [-7.169, 7.577, 19.848], [0.437, 4.033, 19.894], [-0.659, 7.602, 19.874], [-3.92, 12.428, 20.652], [-0.644, 1.78, 20.651], [-1.762, 5.344, 20.7], [-2.807, 8.874, 20.695]]}}, {"contact_face": "(100)", "contact_strains_percent": [-2.2, -6.9], "area_angstrom2": 92.4, "formula": "Cd39Ni35Se41Si56", "electron_barrier_eV": 0.28, "hole_barrier_eV": 1.13, "interface_energy_J_per_m2": 0.87, "rough_electron_barriers_at_the_semiconductors_upper_and_lower_faces_from_the_field_in_its_middle_eV": [0.15, 0.41], "k_mesh": [4, 2, 1], "largest_force_eV_per_angstrom": 0.064, "relaxation_settled": true, "thickest_mixed_layer_angstrom": 0.0, "contact_atoms": 91, "contact_atoms_over_3.6_angstrom_from_the_semiconductors": 58, "structure_from_the_learned_potential": {"lattice_angstrom": [[4.346, 7.089, 0.0], [-8.692, 7.089, 0.0], [1.249, -2.227, 36.89]], "species": ["Ni", "Ni", "Ni", "Ni", "Ni", "Ni", "Ni", "Si", "Si", "Si", "Si", "Si", "Si", "Si", "Si", "Si", "Si", "Si", "Si", "Si", "Si", "Ni", "Ni", "Ni", "Ni", "Ni", "Ni", "Ni", "Se", "Cd", "Se", "Se", "Se", "Cd", "Se", "Cd", "Cd", "Se", "Cd", "Cd", "Se", "Cd", "Se", "Se", "Cd", "Se", "Cd", "Se", "Cd", "Se", "Cd", "Se", "Cd", "Se", "Cd", "Se", "Cd", "Se", "Cd", "Se", "Cd", "Se", "Cd", "Se", "Cd", "Se", "Cd", "Se", "Cd", "Se", "Cd", "Se", "Cd", "Se", "Cd", "Se", "Cd", "Se", "Cd", "Se", "Cd", "Se", "Cd", "Se", "Cd", "Se", "Cd", "Se", "Cd", "Se", "Cd", "Se", "Cd", "Cd", "Se", "Cd", "Se", "Se", "Se", "Se", "Cd", "Cd", "Cd", "Se", "Cd", "Se", "Se", "Cd", "Ni", "Ni", "Ni", "Ni", "Ni", "Ni", "Ni", "Si", "Si", "Si", "Si", "Si", "Si", "Si", "Si", "Si", "Si", "Si", "Si", "Si", "Si", "Ni", "Ni", "Ni", "Ni", "Ni", "Ni", "Ni", "Si", "Si", "Si", "Si", "Si", "Si", "Si", "Si", "Si", "Si", "Si", "Si", "Si", "Si", "Ni", "Ni", "Ni", "Ni", "Ni", "Ni", "Ni", "Si", "Si", "Si", "Si", "Si", "Si", "Si", "Si", "Si", "Si", "Si", "Si", "Si", "Si"], "cartesian_positions_angstrom": [[-0.274, 8.693, -15.71], [-3.396, 6.669, -15.703], [1.565, 5.642, -15.655], [-2.167, 11.735, -15.672], [0.358, 0.581, -15.636], [-5.253, 9.69, -15.638], [-1.516, 3.623, -15.638], [-1.828, 7.674, -14.352], [-4.953, 5.673, -14.316], [3.124, 6.647, -14.24], [0.003, 4.689, -14.238], [-3.09, 2.615, -14.22], [-6.784, 8.67, -14.174], [-3.69, 10.691, -14.186], [0.645, 7.197, -14.188], [-1.218, 10.202, -14.196], [-2.468, 5.163, -14.172], [-0.617, 2.071, -14.132], [2.512, 4.123, -14.128], [-4.298, 8.184, -14.14], [-7.406, 6.154, -14.11], [-4.043, 4.169, -12.928], [0.889, 3.148, -12.88], [-4.633, 12.246, -12.873], [2.166, 8.147, -12.867], [-2.694, 9.118, -12.877], [-0.928, 6.276, -12.86], [-5.76, 7.116, -12.781], [-0.13, 4.637, -11.342], [-0.174, 0.646, -11.186], [-4.602, 5.536, -11.168], [-1.889, 7.878, -11.045], [-6.408, 8.276, -10.729], [-1.912, 10.582, -10.672], [-4.131, 12.195, -10.647], [2.331, 3.827, -10.54], [-2.543, 3.698, -10.604], [1.684, 8.157, -10.532], [-2.199, 7.182, -8.347], [-6.461, 6.939, -8.252], [-2.095, 11.363, -8.073], [2.151, 7.037, -8.037], [-2.192, 4.514, -8.114], [2.112, 4.407, -7.968], [0.078, 10.599, -6.838], [-0.054, 7.956, -6.921], [-4.337, 10.596, -6.878], [-4.346, 7.934, -6.968], [-0.084, 3.48, -6.865], [0.05, 0.825, -6.964], [0.0, 7.088, -4.391], [0.0, 4.424, -4.391], [-4.346, 7.088, -4.391], [-4.346, 4.424, -4.391], [-4.346, 14.177, -4.391], [-4.346, 11.513, -4.391], [-2.173, 3.544, -3.136], [2.173, 7.968, -3.136], [-2.173, 10.633, -3.136], [-2.173, 7.968, -3.136], [-6.519, 10.633, -3.136], [-6.519, 7.968, -3.136], [2.173, 7.088, -0.627], [2.173, 4.424, -0.627], [-2.173, 7.088, -0.627], [-2.173, 4.424, -0.627], [-6.519, 7.088, -0.627], [-2.173, 11.513, -0.627], [0.0, 3.544, 0.627], [0.0, 0.879, 0.627], [0.0, 10.633, 0.627], [0.0, 7.968, 0.627], [-4.346, 10.633, 0.627], [-4.346, 7.968, 0.627], [-4.346, 14.177, 3.136], [-4.346, 11.513, 3.136], [0.0, 7.088, 3.136], [0.0, 4.424, 3.136], [-4.346, 7.088, 3.136], [-4.346, 4.424, 3.136], [-6.519, 10.633, 4.391], [-6.519, 7.968, 4.391], [-2.173, 3.544, 4.391], [2.173, 7.968, 4.391], [-2.173, 10.633, 4.391], [-2.173, 7.968, 4.391], [-6.468, 7.1, 6.852], [-2.208, 11.517, 6.918], [2.161, 7.028, 6.879], [2.212, 4.374, 6.94], [-2.247, 7.14, 6.913], [-2.164, 4.444, 6.896], [-0.009, 3.334, 7.943], [-0.007, 10.574, 8.007], [-0.01, 7.951, 8.103], [-4.307, 10.632, 8.276], [-4.404, 7.987, 8.218], [0.046, 0.721, 8.175], [0.149, 4.475, 10.431], [-4.525, 4.562, 10.484], [-0.05, 7.202, 10.643], [-7.89, 7.298, 10.722], [-4.882, 7.204, 10.817], [-4.28, 11.494, 11.018], [-6.454, 9.985, 11.249], [-2.456, 8.364, 11.276], [2.456, 7.702, 11.29], [-2.194, 4.128, 11.57], [3.417, 5.992, 12.771], [-3.328, 10.046, 12.792], [-6.49, 7.972, 12.821], [0.239, 3.981, 12.839], [-4.53, 4.857, 12.848], [-1.568, 6.993, 12.948], [1.601, 8.999, 13.006], [1.861, 4.946, 14.075], [-4.944, 9.0, 14.076], [-8.025, 6.971, 14.089], [-1.804, 11.036, 14.12], [-5.539, 6.443, 14.136], [0.014, 7.973, 14.213], [1.25, 2.422, 14.158], [-3.083, 5.938, 14.204], [-1.205, 2.945, 14.226], [-4.315, 11.55, 14.18], [-0.604, 5.477, 14.275], [-2.475, 8.546, 14.274], [2.529, 7.43, 14.29], [-3.698, 3.41, 14.33], [-5.874, 10.528, 15.593], [-2.763, 12.54, 15.611], [-4.03, 7.496, 15.63], [-0.26, 1.379, 15.647], [0.981, 6.434, 15.683], [-0.929, 9.52, 15.696], [-2.14, 4.446, 15.718], [-4.318, 11.526, 16.962], [2.531, 7.461, 17.011], [-3.7, 3.428, 17.027], [-5.566, 6.471, 16.969], [1.286, 2.407, 16.973], [-0.582, 5.451, 17.029], [-2.478, 8.499, 17.008], [-8.027, 6.956, 17.058], [-1.199, 2.9, 17.066], [-3.088, 5.982, 17.065], [-4.952, 9.01, 17.042], [1.909, 4.922, 17.074], [0.031, 7.98, 17.056], [-1.853, 11.042, 17.072], [-6.483, 7.981, 18.438], [0.355, 3.909, 18.441], [-1.529, 6.986, 18.44], [-3.41, 10.016, 18.445], [3.472, 5.944, 18.451], [1.589, 8.987, 18.438], [-4.642, 4.963, 18.435], [-8.024, 6.963, 19.837], [-1.204, 2.904, 19.818], [-3.081, 5.968, 19.808], [-4.94, 8.985, 19.836], [1.907, 4.93, 19.808], [0.028, 7.991, 19.813], [-1.841, 11.026, 19.81], [1.276, 2.399, 19.885], [-0.584, 5.448, 19.847], [-2.466, 8.492, 19.893], [-4.307, 11.522, 19.917], [2.533, 7.478, 19.881], [-3.706, 3.429, 19.858], [-5.556, 6.468, 19.901]]}, "structure_relaxed_in_r2scan": {"lattice_angstrom": [[4.346, 7.089, 0.0], [-8.692, 7.089, 0.0], [1.239, -2.224, 36.954]], "species": ["Ni", "Ni", "Ni", "Ni", "Ni", "Ni", "Ni", "Si", "Si", "Si", "Si", "Si", "Si", "Si", "Si", "Si", "Si", "Si", "Si", "Si", "Si", "Ni", "Ni", "Ni", "Ni", "Ni", "Ni", "Ni", "Se", "Cd", "Se", "Se", "Se", "Cd", "Se", "Cd", "Cd", "Se", "Cd", "Cd", "Se", "Cd", "Se", "Se", "Cd", "Se", "Cd", "Se", "Cd", "Se", "Cd", "Se", "Cd", "Se", "Cd", "Se", "Cd", "Se", "Cd", "Se", "Cd", "Se", "Cd", "Se", "Cd", "Se", "Cd", "Se", "Cd", "Se", "Cd", "Se", "Cd", "Se", "Cd", "Se", "Cd", "Se", "Cd", "Se", "Cd", "Se", "Cd", "Se", "Cd", "Se", "Cd", "Se", "Cd", "Se", "Cd", "Se", "Cd", "Cd", "Se", "Cd", "Se", "Se", "Se", "Se", "Cd", "Cd", "Cd", "Se", "Cd", "Se", "Se", "Cd", "Ni", "Ni", "Ni", "Ni", "Ni", "Ni", "Ni", "Si", "Si", "Si", "Si", "Si", "Si", "Si", "Si", "Si", "Si", "Si", "Si", "Si", "Si", "Ni", "Ni", "Ni", "Ni", "Ni", "Ni", "Ni", "Si", "Si", "Si", "Si", "Si", "Si", "Si", "Si", "Si", "Si", "Si", "Si", "Si", "Si", "Ni", "Ni", "Ni", "Ni", "Ni", "Ni", "Ni", "Si", "Si", "Si", "Si", "Si", "Si", "Si", "Si", "Si", "Si", "Si", "Si", "Si", "Si"], "cartesian_positions_angstrom": [[-0.271, 8.69, -15.747], [-3.398, 6.667, -15.721], [1.562, 5.633, -15.676], [-2.15, 11.736, -15.708], [0.359, 0.585, -15.686], [-5.248, 9.684, -15.676], [-1.504, 3.632, -15.664], [-1.827, 7.689, -14.377], [-4.952, 5.664, -14.327], [3.132, 6.65, -14.269], [0.011, 4.683, -14.236], [-3.077, 2.611, -14.244], [-6.789, 8.674, -14.201], [-3.685, 10.69, -14.219], [0.639, 7.192, -14.2], [-1.21, 10.199, -14.211], [-2.461, 5.157, -14.176], [-0.604, 2.059, -14.146], [2.523, 4.112, -14.126], [-4.302, 8.196, -14.13], [-7.395, 6.172, -14.15], [-4.034, 4.156, -12.942], [0.893, 3.138, -12.875], [-4.607, 12.262, -12.914], [2.17, 8.14, -12.901], [-2.689, 9.121, -12.89], [-0.944, 6.293, -12.864], [-5.769, 7.109, -12.779], [-0.122, 4.647, -11.366], [-0.176, 0.596, -11.236], [-4.619, 5.539, -11.186], [-1.886, 7.924, -11.005], [-6.412, 8.284, -10.718], [-1.936, 10.6, -10.623], [-4.158, 12.155, -10.631], [2.305, 3.817, -10.478], [-2.523, 3.676, -10.624], [1.678, 8.142, -10.528], [-2.196, 7.182, -8.353], [-6.467, 6.951, -8.268], [-2.1, 11.384, -8.008], [2.171, 7.052, -8.074], [-2.203, 4.516, -8.109], [2.095, 4.421, -7.902], [0.084, 10.578, -6.836], [-0.044, 7.942, -6.916], [-4.347, 10.584, -6.878], [-4.347, 7.929, -6.963], [-0.111, 3.474, -6.868], [0.057, 0.825, -6.947], [0.0, 7.088, -4.391], [0.0, 4.424, -4.391], [-4.346, 7.088, -4.391], [-4.346, 4.424, -4.391], [-4.346, 14.177, -4.391], [-4.346, 11.513, -4.391], [-2.173, 3.544, -3.136], [2.173, 7.968, -3.136], [-2.173, 10.633, -3.136], [-2.173, 7.968, -3.136], [-6.519, 10.633, -3.136], [-6.519, 7.968, -3.136], [2.173, 7.088, -0.627], [2.173, 4.424, -0.627], [-2.173, 7.088, -0.627], [-2.173, 4.424, -0.627], [-6.519, 7.088, -0.627], [-2.173, 11.513, -0.627], [0.0, 3.544, 0.627], [0.0, 0.879, 0.627], [0.0, 10.633, 0.627], [0.0, 7.968, 0.627], [-4.346, 10.633, 0.627], [-4.346, 7.968, 0.627], [-4.346, 14.177, 3.136], [-4.346, 11.513, 3.136], [0.0, 7.088, 3.136], [0.0, 4.424, 3.136], [-4.346, 7.088, 3.136], [-4.346, 4.424, 3.136], [-6.519, 10.633, 4.391], [-6.519, 7.968, 4.391], [-2.173, 3.544, 4.391], [2.173, 7.968, 4.391], [-2.173, 10.633, 4.391], [-2.173, 7.968, 4.391], [-6.471, 7.087, 6.854], [-2.189, 11.516, 6.896], [2.169, 7.033, 6.891], [2.215, 4.384, 6.92], [-2.237, 7.134, 6.92], [-2.159, 4.445, 6.881], [-0.003, 3.336, 7.932], [0.008, 10.591, 8.044], [-0.004, 7.961, 8.089], [-4.298, 10.669, 8.266], [-4.4, 8.023, 8.158], [0.049, 0.72, 8.168], [0.119, 4.449, 10.39], [-4.612, 4.622, 10.456], [-0.042, 7.152, 10.632], [-7.885, 7.29, 10.746], [-4.875, 7.256, 10.78], [-4.238, 11.509, 10.942], [-6.435, 10.042, 11.266], [-2.442, 8.364, 11.263], [2.458, 7.684, 11.292], [-2.237, 4.215, 11.58], [3.394, 5.972, 12.763], [-3.341, 10.044, 12.773], [-6.479, 7.993, 12.824], [0.251, 3.947, 12.856], [-4.534, 4.826, 12.867], [-1.567, 6.988, 12.94], [1.612, 9.006, 12.997], [1.859, 4.929, 14.091], [-4.935, 9.009, 14.088], [-8.026, 6.958, 14.067], [-1.814, 11.031, 14.116], [-5.54, 6.434, 14.125], [0.015, 7.973, 14.194], [1.26, 2.413, 14.184], [-3.078, 5.921, 14.188], [-1.204, 2.942, 14.241], [-4.321, 11.544, 14.187], [-0.605, 5.471, 14.267], [-2.475, 8.544, 14.258], [2.53, 7.429, 14.276], [-3.687, 3.4, 14.34], [-5.877, 10.528, 15.629], [-2.765, 12.538, 15.628], [-4.027, 7.49, 15.632], [-0.257, 1.36, 15.656], [0.98, 6.444, 15.682], [-0.932, 9.508, 15.701], [-2.134, 4.449, 15.728], [-4.319, 11.529, 16.983], [2.528, 7.458, 17.027], [-3.699, 3.422, 17.036], [-5.564, 6.468, 16.974], [1.282, 2.399, 16.991], [-0.583, 5.455, 17.046], [-2.478, 8.491, 17.022], [-8.025, 6.948, 17.087], [-1.198, 2.897, 17.082], [-3.084, 5.984, 17.085], [-4.947, 9.004, 17.064], [1.906, 4.933, 17.098], [0.03, 7.978, 17.082], [-1.857, 11.033, 17.09], [-6.479, 7.975, 18.444], [0.352, 3.907, 18.458], [-1.528, 6.986, 18.466], [-3.414, 10.011, 18.467], [3.466, 5.948, 18.481], [1.594, 8.987, 18.458], [-4.643, 4.958, 18.445], [-8.024, 6.973, 19.853], [-1.207, 2.908, 19.844], [-3.087, 5.969, 19.823], [-4.947, 8.983, 19.855], [1.9, 4.927, 19.831], [0.03, 7.995, 19.826], [-1.844, 11.027, 19.828], [1.278, 2.394, 19.907], [-0.593, 5.445, 19.874], [-2.465, 8.492, 19.926], [-4.317, 11.516, 19.949], [2.529, 7.481, 19.918], [-3.705, 3.431, 19.88], [-5.558, 6.468, 19.92]]}}], "notes_on_the_results": {"notes": ["at electron barriers under 0.16 eV the Fermi level is inside r²SCAN's own conduction band, whose electrons may hold the barrier up", "the search could add or remove atoms at the chemical potentials given, as if from a reservoir, and the interface energy includes what that gained; had the two crystals been their only source, with pure elements left over, the same cells would give 1.41 J/m², or less if those elements reacted in turn", "the calculated gap is 0.2 to 0.4 eV narrower than the measured one"]}, "run_times": ["structure search with the learned potential PET-MAD, 4 runs (165 to 180 atoms): 1,052 to 1,436 s each on 16 vCPUs (AMD EPYC).", "r²SCAN relaxation in our DFT code, 2 runs (165 to 171 atoms): 282 to 340 s each on 16 vCPUs (AMD EPYC).", "r²SCAN single point in our DFT code (165 atoms): 1,057 s on 16 vCPUs (AMD EPYC).", "r²SCAN single point in our DFT code (171 atoms): 279 s on 16 vCPUs (AMD EPYC)."]}